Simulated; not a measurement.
{"formula": "Mn5CrO12", "space_group": "C2/m", "property": "lattice thermal conductivity", "of": {"temperature_K": 300}, "method": {"name": "the phonons' Boltzmann equation with three-phonon, four-phonon and isotope scattering but none by spins, and wave-like tunnelling between branches, on forces from r²SCAN+U+rVV10", "program": "The DFT code, phono3py 4.13 and FourPhonon 1.3, with our own scripts for the force constants", "known_error": "In our test of r²SCAN+rVV10 near 300 K on 14 crystals of layers or chains, and none of molecules, it was typically a factor of 1.4 from the measured value, and mostly too high. None of those was a metal or a magnet, or held hydrogen."}, "notes": ["The conductivity is a mean over directions, for the perfect lattice as it is at 0 K, whether or not that survives to this temperature.", "The force constants were fitted to the forces in 78 randomly displaced supercells, with Born charges found by perturbation theory with PBEsol+U, on the crystal as relaxed in that, with a U of 2.8 eV on Cr and 3.9 eV on Mn.", "Across weak bonds the value is the least sure: in three layered crystals, other random supercells moved it by 11 to 24%, and the ratio of the best direction to the worst by up to 37%.", "The forces are those of the ferromagnetic state that was calculated, at 0 K. Heat that the spins carry is left out, and so is their scattering of phonons. That scattering would lower the lattice's part, above all where the spins are disordered. In our test at 300 K, MnF₂, MnO and MnTe, and NiO and Fe₂O₃ with a U, came out at 0.7 to 1.4 times their measured conductivities, but Cr₂O₃ at 3.4 times.", "The strongest bonds set the cubic forces' share, which says little of a loosely held atom.", "The carriers' medians are weighted by the heat that each mode carries, and that of the free path needn't be the product of the other two. These medians follow whichever modes still carry the heat, so more scattering can raise them.", "The carriers' speed along a direction is only its part that way, and the figures that name no direction are of the mean.", "Branches are counted from the lowest at each wavevector.", "The phonons' mesh has 350 wavevectors, and a listed mode's share of the heat is that of all its equivalent wavevectors together. The modes nearest Γ also stand for the longer waves that the mesh misses, so their shares, and those of the lowest frequencies, depend on the mesh.", "Tunnelling between branches is in the conductivity, and is left out of the shares of the heat and of the medians.", "This cell is nearly made up of copies of a smaller one, whose branches it folds together, so tunnelling's share isn't settled. In our test, on structures that a learned potential relaxed and with its forces, practically pure MgO, Si and AlN in cells of 16 to 64 atoms got 11 to 25% less conductivity than in their own cells, and up to 22% of it counted as tunnelling, against under 1%.", "The crystal is taken as perfectly ordered, and any mixing of its elements on one kind of site, as in a solid solution, would usually lower the conductivity, and greatly if their masses differ widely.", "An element's sites are numbered in the order in which the structure lists them.", "The heat capacity and the diffusivity too are the vibrations' alone.", "Wavevectors q are in the reciprocal axes of the conventional cell.", "The remaining notes are on the crystal's structure and ground state.", "In our tests on oxides, the gap in r²SCAN with a U missed measured ones by 0.5 eV on average, and was about as often too wide as too narrow.", "r²SCAN+U+rVV10 can choose the wrong magnetic order, or give one to a crystal that really has none."], "values": {"conductivity_W_per_m_K": 55, "conductivity_by_axis_W_per_m_K": {"a": 84, "b": 76, "c": 6.1}, "principal_conductivities_W_per_m_K": [3.4, 76, 84], "isotopically_pure_conductivity_W_per_m_K": 55, "conductivity_in_100_nm_grains_W_per_m_K": 33, "conductivity_by_axis_within_one_100_nm_grain_W_per_m_K": {"a": 51, "b": 46, "c": 3.5}, "frequency_below_which_heat_is_carried_in_100_nm_grains_cm-1": {"50%": 173, "90%": 344}, "percent_of_heat_by_the_lowest_three_branches_in_100_nm_grains": 22, "lattice_thermal_diffusivity_mm2_per_s": 20, "isochoric_heat_capacity_MJ_per_m3_K": 2.73, "heat_carriers": {"median_free_path_nm": 61, "median_speed_km_per_s": 5.2, "median_lifetime_ps": 10, "percent_of_heat_capacity_that_carries_half_the_heat": 4.6}, "heat_carriers_along_the_best_direction": {"median_speed_km_per_s": 4.5, "median_lifetime_ps": 10, "percent_of_heat_capacity_that_carries_half_the_heat": 3.0}, "heat_carriers_along_the_worst_direction": {"median_speed_km_per_s": 1.8, "median_lifetime_ps": 26, "percent_of_heat_capacity_that_carries_half_the_heat": 0.25}, "frequency_below_which_heat_is_carried_cm-1": {"50%": 146, "90%": 316}, "percent_of_heat_by_frequency_cm-1": {"0 to 50": 6, "50 to 100": 24, "100 to 150": 22, "150 to 200": 15, "200 to 250": 11, "250 to 300": 10, "300 to 350": 6, "350 to 400": 3, "over 400": 3}, "percent_of_heat_by_branch": {"1": 7, "2": 10, "3": 6, "4": 13, "5": 11, "6": 14, "7 to 54": 39}, "modes_that_carry_the_most_heat": [{"branch": 4, "at": "q = (0, 1/5, 1/5)", "equivalent_wavevectors": 4, "frequency_cm-1": 70, "speed_km_per_s": 8.3, "lifetime_ps": 25, "percent_of_heat": 1.4}, {"branch": 2, "at": "q = (0, 1/5, 1/5)", "equivalent_wavevectors": 4, "frequency_cm-1": 46, "speed_km_per_s": 5.2, "lifetime_ps": 52, "percent_of_heat": 1.1}, {"branch": 5, "at": "q = (1/7, 1/5, 0)", "equivalent_wavevectors": 4, "frequency_cm-1": 108, "speed_km_per_s": 8.5, "lifetime_ps": 16, "percent_of_heat": 1.0}, {"branch": 5, "at": "q = (1/7, 0, 0)", "equivalent_wavevectors": 2, "frequency_cm-1": 84, "speed_km_per_s": 8.5, "lifetime_ps": 22, "percent_of_heat": 0.9}, {"branch": 5, "at": "q = (0, 1/5, 2/5)", "equivalent_wavevectors": 4, "frequency_cm-1": 74, "speed_km_per_s": 7.8, "lifetime_ps": 22, "percent_of_heat": 0.9}, {"branch": 4, "at": "q = (0, 1/5, 0)", "equivalent_wavevectors": 2, "frequency_cm-1": 68, "speed_km_per_s": 8.7, "lifetime_ps": 24, "percent_of_heat": 0.8}, {"branch": 6, "at": "q = (1/7, 1/5, −2/5)", "equivalent_wavevectors": 4, "frequency_cm-1": 116, "speed_km_per_s": 8.4, "lifetime_ps": 20, "percent_of_heat": 0.8}, {"branch": 5, "at": "q = (1/7, 0, −1/5)", "equivalent_wavevectors": 2, "frequency_cm-1": 86, "speed_km_per_s": 8.2, "lifetime_ps": 23, "percent_of_heat": 0.8}], "heat_capacity_weighted_anharmonic_linewidth_percent_of_frequency": 0.61, "cubic_forces_at_classical_thermal_displacements_percent_of_harmonic": 12, "four_phonon_percent_of_heat_carrying_phonons_scattering": 5, "tunnelling_percent_of_conductivity": null}, "structure": {"cell": {"a": 4.967, "b": 8.604, "c": 8.951, "beta": 100.66}, "sites": [["Mn", "2a", 0, 0, 0], ["Mn", "4g", 0, 0.3333, 0], ["Mn", "4h", 0, 0.1667, 0.5], ["Cr", "2d", 0, 0.5, 0.5], ["O", "4i", 0.1293, 0, 0.3927], ["O", "4i", 0.2977, 0, 0.8927], ["O", "8j", 0.2025, 0.1666, 0.1073], ["O", "8j", 0.1317, 0.3325, 0.3927]], "relaxed_in": "r²SCAN+U+rVV10 (U = 1.7 eV on Mn and 1 eV on Cr)", "starting_structure": "a calculated one from the Alexandria database"}, "ground_state": {"method": "r²SCAN+U+rVV10", "program": "dft", "energy_above_hull_meV_per_atom": 104, "magnetic_order": "ferromagnetic"}, "notes_on_the_results": {"notes": ["The direction of the lowest principal value lies along the normal to a and b.", "The conductivity would be 7% higher without four-phonon scattering, and 13% lower in the relaxation-time approximation.", "Our own correction for the longest sound waves, which phono3py's mesh samples poorly, gives 5% of the conductivity.", "The grains' walls are taken to scatter every phonon. The conductivity in grains includes 1.5 W/(m K) of tunnelling, which was calculated again with the walls' scattering added to the modes' widths. The values by axis within one grain include tunnelling.", "By the fitted force constants, the lowest optical mode at Γ is 39 cm⁻¹, moving the atoms mostly along b, with 54% of its kinetic energy on Mn (22% on Mn3 and 21% on Mn2), 36% on O (12% on O3 and 12% on O4) and 10% on Cr; and the lowest mode of the waves that double the cell, at q = (0, 0, 1/2), is 28 cm⁻¹, moving the atoms mostly along b, with 64% of its kinetic energy on Mn (43% on Mn2 and 21% on Mn1) and 36% on O (24% on O3 and 12% on O2). Under 40 cm⁻¹ the fit can be off by tens of cm⁻¹, and can hide a weak instability. A mode can be low because its atoms are heavy, so these shares needn't show which atom is held most loosely.", "A separate calculation of its harmonic spectrum, by frozen waves, found no imaginary mode at its own wavevectors."]}, "run_times": {"this_property": ["Drawing of randomly displaced supercells: 2 s on 4 vCPUs (AMD EPYC).", "r²SCAN+U+rVV10 single point, 82 runs (spin-polarised): from 20 s (54 atoms, 2×2×2 k-mesh) to 2.7 min (90 atoms, 18 k-points) on 16 vCPUs, summing to 80 min.", "PBEsol+U single point, 4 runs (18 atoms, spin-polarised): from 10 s to 15 s (both of those: 48 k-points) on 4 vCPUs (AMD EPYC), summing to 47 s.", "PBEsol+U single point (18 atoms, 240 k-points, spin-polarised): 18 s on 16 vCPUs (AMD EPYC).", "PBEsol+U search for the lowest filling of the orbitals, 2 runs (18 atoms, spin-polarised, light settings): 7 s (12 k-points) and 40 s (18 k-points) on 4 vCPUs (AMD EPYC).", "PBEsol+U relaxation, 3 runs (18 atoms, spin-polarised): from 9 s (108 k-points, 2 steps) to 28 s (108 k-points, 10 steps) on 16 vCPUs (AMD EPYC), summing to 58 s.", "PBEsol+U single point with band energies, 3 runs (18 atoms, 245 k-points, spin-polarised): from 21 s (bands at 53 k-points) to 33 s (bands at 207 k-points) on 16 vCPUs (AMD EPYC), summing to 79 s.", "PBEsol+U DFPT permittivity and Born charges with their ground state (18 atoms, 245 k-points, further k-points of its own for the field's response, spin-polarised): 1.8 min on 16 vCPUs (AMD EPYC).", "phono3py and FourPhonon, phonon Boltzmann transport with three-phonon scattering and randomly sampled four-phonon processes, after a fit of force constants to given forces (18 atoms, 350 three-phonon q-points): 5.2 min on 16 vCPUs (AMD EPYC).", "Together these used 24 vCPU-hours."]}}